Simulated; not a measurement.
{"formula": "C9H10HoN3O9", "space_group": "P-1", "property": "band gap under pressure", "method": {"name": "r²SCAN+rVV10, from cells of slightly less and more volume with the shape and atoms relaxed, at 0 K", "program": "our DFT code", "known_error": "In our tests of r²SCAN on nine mostly stiff crystals without moments, the gap's dE/d ln V was on average 1.0 eV from the measured one and its dE/dP 7 meV per GPa, though a soft crystal's error per GPa can be many times that; none of those tests used our PAW files with 4f in the core."}, "notes": ["Its molecules, chains or layers are only weakly bound to one another, so the modulus, and any slope per GPa, is rough.", "With 4f held in the core, the band edges are those of the other electrons, and the real crystal may have a 4f level between them.", "The remaining notes are on the crystal's structure and ground state.", "Ho is calculated as trivalent, with its 4f electrons held in the core, so their moment and levels are left out. Its PAW file is pslibrary's, regenerated with an added f projector that was set by agreement with VASP.", "The gap in r²SCAN+rVV10 is usually too narrow, but the 4f levels that are left out, above all Pr's and Tb's, can really lie inside a wide gap, and make the real one narrower still."], "values": {"gap_slope_with_pressure_meV_per_GPa": -67.0, "gap_slope_with_log_volume_eV": 1.54, "least_direct_gap_slope_with_log_volume_eV": 1.17, "hydrostatic_bulk_modulus_GPa": 23.0}, "structure": {"cell": {"a": 7.858, "b": 9.074, "c": 9.968, "alpha": 66.16, "beta": 72.96, "gamma": 81.34}, "sites": [["Ho", "2i", 0.1215, 0.4465, 0.2054], ["C", "2i", 0.024, 0.5896, 0.4561], ["C", "2i", 0.0718, 0.7734, 0.8876], ["C", "2i", 0.1847, 0.9113, 0.8435], ["C", "2i", 0.2226, 0.9465, 0.958], ["C", "2i", 0.2545, 0.9994, 0.6906], ["C", "2i", 0.33, 0.0705, 0.9233], ["C", "2i", 0.369, 0.1209, 0.6548], ["C", "2i", 0.4064, 0.1547, 0.7688], ["C", "2i", 0.4774, 0.4625, 0.9506], ["O", "2i", -0.0028, 0.7713, 0.7915], ["O", "2i", 0.0151, 0.3226, 0.4677], ["O", "2i", 0.0555, 0.6627, 0.0166], ["O", "2i", 0.0985, 0.6322, 0.3181], ["O", "2i", 0.1752, 0.9622, 0.3634], ["O", "2i", 0.1897, 0.4991, 0.7294], ["O", "2i", 0.3187, 0.429, 0.9787], ["O", "2i", 0.3362, 0.2359, 0.2813], ["O", "2i", 0.3956, 0.5589, 0.1514], ["N", "2i", 0.4444, 0.6866, 0.4587], ["N", "2i", 0.464, 0.2229, 0.5173], ["N", "2i", 0.4772, 0.7251, 0.3091], ["H", "2i", 0.0844, 0.037, 0.3207], ["H", "2i", 0.1151, 0.8616, 0.4286], ["H", "2i", 0.1629, 0.8741, 0.0758], ["H", "2i", 0.2442, 0.4598, 0.8147], ["H", "2i", 0.2256, 0.972, 0.6034], ["H", "2i", 0.2756, 0.5645, 0.6383], ["H", "2i", 0.2968, 0.125, 0.3212], ["H", "2i", 0.3546, 0.0997, 1.0109], ["H", "2i", 0.3965, 0.2387, 0.3543], ["H", "2i", 0.4198, 0.6646, 0.2668]], "relaxed_in": "r²SCAN+rVV10", "starting_structure": "a measured one from the Crystallography Open Database"}, "ground_state": {"method": "r²SCAN+rVV10", "program": "our DFT code", "energy_above_hull_meV_per_atom": 152, "band_gap_eV": 3.48, "magnetic_order_without_4f_moments": "none"}, "notes_on_the_results": {"notes": ["With 2% less and more volume (steps of 0.02 in ln V), and the shape and atoms relaxed, the pressure changes by +0.49 and −0.43 GPa, which is a bulk modulus of 23.0 GPa. Each 1% of volume changes a by 0.27%, b by 0.53% and c by 0.13%, and the angles too.", "The r²SCAN+rVV10 gap changes by −32 meV when squeezed and by +29 meV when stretched, so dE/d ln V is 1.54 eV and dE/dP is −67.0 meV per GPa.", "The least direct gap changes by −25 meV when squeezed and by +21 meV when stretched, so its dE/d ln V is 1.17 eV and its dE/dP is −50.7 meV per GPa.", "The remaining notes are on the crystal's structure and ground state.", "Its volume ends 7% smaller than in the measured structure from which it began. The calculation leaves out thermal and zero-point expansion."]}, "run_times": {"this_property": ["Our DFT code, r²SCAN+rVV10 relaxation in a fixed cell, 9 runs (64 atoms, 72 k-points): from 27 s (1 step) to 2.8 min (10 steps) on 16 vCPUs, summing to 15 min.", "Our DFT code, r²SCAN+rVV10 single point with band energies, 3 runs (64 atoms, 18 k-points, bands at 65 k-points): 39 to 49 s each on 16 vCPUs (Intel Xeon), summing to 2.3 min.", "Together these used 4.7 vCPU-hours."]}}